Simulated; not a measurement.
{"formula": "SrPd4BiAs2", "space_group": "P4/mmm", "property": "electric field gradients and quadrupole couplings", "method": {"name": "r²SCAN", "program": "dft", "known_error": "In our tests on 74 crystals, 83 quadrupole couplings of various elements lay typically 10% from the measured ones, and within 25% four times in five, though small ones can be far off."}, "notes": ["The gradients are for atoms at rest. Vzz is the tensor's principal value of largest size. A coupling is the size of eQVzz/h, for the isotope's tabulated quadrupole moment Q (Stone, IAEA, INDC(NDS)-0833, 2021, and for Bi arXiv:2503.19488). The gradients are calculated with harder PAW data than usual, which can change the gradients at elements other than Bi by about a tenth.", "Spin–orbit coupling is left out, which can move the gradients at and beside Bi. In our tests it moved some heavy elements' by next to nothing, and Bi's in Bi₂Se₃ by over half."], "caution": "Some of these results are doubtful; see the notes after them.", "values": {"sites": {"Sr": {"Vzz_1e21_V_per_m2": -2.34, "asymmetry": 0.0, "isotope": "87Sr", "quadrupole_coupling_size_MHz": 17.2, "highest_NQR_line_MHz": 2.87}, "Pd": {"Vzz_1e21_V_per_m2": null}, "Bi": {"Vzz_1e21_V_per_m2": 17.5, "asymmetry": 0.0, "Vzz_axis": "along c", "isotope": "209Bi", "quadrupole_coupling_size_MHz": 178, "highest_NQR_line_MHz": 29.7}, "As": {"Vzz_1e21_V_per_m2": 14.4, "asymmetry": 0.0, "isotope": "75As", "quadrupole_coupling_size_MHz": 108, "highest_NQR_line_MHz": 54.1}}}, "structure": {"cell": {"a": 4.474, "c": 8.172}, "sites": [["Sr", "1a", 0, 0, 0], ["Pd", "4i", 0, 0.5, 0.298], ["Bi", "1b", 0, 0, 0.5], ["As", "2h", 0.5, 0.5, 0.1563]], "relaxed_in": "r²SCAN", "starting_structure": "a calculated one from the Alexandria database"}, "ground_state": {"method": "r²SCAN", "program": "dft", "energy_above_hull_meV_per_atom": 90, "magnetic_order": "none"}, "notes_on_the_results": {"notes": ["In 10²¹ V/m², Vzz comes out as −5.97 (asymmetry 0.15) at Pd. That isn't given as a value, since it's what is left of large parts that cancel, on which our codes have disagreed.", "By Löwdin's projections, Bi's p orbital along the axis of Vzz holds 1.02 electrons, and the two across it 1.12 each on average. These counts move charge from anions to cations, so they compare only between sites with like neighbours, and to about 0.03 electron. In our tests an imbalance of under 0.2 electron followed the gradient poorly.", "At Sr and As, a coarser mesh of k-points may change the gradient by up to a quarter, or by 0.04 × 10²¹ V/m² where it is small."]}, "run_times": {"this_property": ["r²SCAN single point with electric field gradients (8 atoms, 2,268 k-points, 800 eV cutoff): 22 s on 16 vCPUs (AMD EPYC).", "r²SCAN single point with electric field gradients (8 atoms, 1,152 k-points, 800 eV cutoff): 1.8 min on 4 vCPUs (Intel Xeon).", "r²SCAN single point (8 atoms, 512 k-points): 41 s on 4 vCPUs (Intel Xeon).", "Together these used 16 vCPU-minutes."]}}